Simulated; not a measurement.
{"formula": "RbLuBeF6", "space_group": "P2_1/m", "property": "lattice thermal conductivity", "of": {"temperature_K": 300}, "method": {"name": "the phonons' Boltzmann equation with three-phonon, four-phonon and isotope scattering, and wave-like tunnelling between branches, on forces from r²SCAN", "program": "The DFT code, phono3py 4.13 and FourPhonon 1.3, with our own scripts for the force constants", "known_error": "In our test of r²SCAN near 300 K on 44 crystals that are bonded in three dimensions, it lay typically 13% above single crystals' measured values and 50% above polycrystals', and one in ten was off by a factor of 2."}, "notes": ["The crystal is taken as perfectly ordered, and any mixing of its elements on one kind of site, as in a solid solution, would usually lower the conductivity, and greatly if their masses differ widely.", "The conductivity is a mean over directions, for the perfect lattice as it is at 0 K, whether or not that survives to this temperature.", "The force constants were fitted to the forces in 78 randomly displaced supercells, with Born charges found by perturbation theory with r²SCAN.", "The strongest bonds set the cubic forces' share, which says little of a loosely held atom.", "The carriers' medians are weighted by the heat that each mode carries, and that of the free path needn't be the product of the other two. These medians follow whichever modes still carry the heat, so more scattering can raise them.", "Branches are counted from the lowest at each wavevector.", "The phonons' mesh has 441 wavevectors, and a listed mode's share of the heat is that of all its equivalent wavevectors together. The modes nearest Γ also stand for the longer waves that the mesh misses, so their shares, and those of the lowest frequencies, depend on the mesh.", "Tunnelling between branches is in the conductivity, and is left out of the shares of the heat and of the medians.", "Wavevectors q are in the reciprocal axes of the conventional cell.", "The remaining notes are on the crystal's structure and ground state.", "r²SCAN puts Lu's filled 4f levels above fluorine's 2p band, so a fluoride's gap can be too narrow in r²SCAN. In our tests two Lu fluorides' gaps lay 1.2 to 1.3 eV under those with Y in place of Lu, against 0.2 to 0.3 in HSE06.", "The gap of a halide in r²SCAN is typically 25 to 35% too narrow, by our tests."], "values": {"conductivity_W_per_m_K": 2.2, "conductivity_by_axis_W_per_m_K": {"a": 1.9, "b": 2.9, "c": 1.9}, "principal_conductivities_W_per_m_K": [1.9, 2.0, 2.9], "isotopically_pure_conductivity_W_per_m_K": 2.2, "conductivity_in_100_nm_grains_W_per_m_K": 1.8, "conductivity_by_axis_within_one_100_nm_grain_W_per_m_K": {"a": 1.6, "b": 2.3, "c": 1.5}, "frequency_below_which_heat_is_carried_in_100_nm_grains_cm-1": {"50%": 51, "90%": 241}, "percent_of_heat_by_the_lowest_three_branches_in_100_nm_grains": 68, "lattice_thermal_diffusivity_mm2_per_s": 0.89, "isochoric_heat_capacity_MJ_per_m3_K": 2.53, "heat_carriers": {"median_free_path_nm": 22, "median_speed_km_per_s": 2.3, "median_lifetime_ps": 8.1, "percent_of_heat_capacity_that_carries_half_the_heat": 0.67}, "frequency_below_which_heat_is_carried_cm-1": {"50%": 46, "90%": 191}, "percent_of_heat_by_frequency_cm-1": {"0 to 50": 59, "50 to 100": 23, "100 to 150": 5, "150 to 200": 3, "200 to 250": 2, "250 to 300": 2, "300 to 350": 2, "over 350": 4}, "percent_of_heat_by_branch": {"1": 27, "2": 26, "3": 22, "4": 2, "5": 1, "6": 1, "7 to 54": 21}, "modes_that_carry_the_most_heat": [{"branch": 3, "at": "q = (0, 1/9, 0)", "equivalent_wavevectors": 2, "frequency_cm-1": 31, "speed_km_per_s": 4.8, "lifetime_ps": 23, "percent_of_heat": 3.4}, {"branch": 3, "at": "q = (0, 0, 1/7)", "equivalent_wavevectors": 2, "frequency_cm-1": 29, "speed_km_per_s": 4.0, "lifetime_ps": 19, "percent_of_heat": 2.3}, {"branch": 3, "at": "q = (1/7, 1/9, −1/7)", "equivalent_wavevectors": 4, "frequency_cm-1": 47, "speed_km_per_s": 4.3, "lifetime_ps": 9.0, "percent_of_heat": 2.1}, {"branch": 3, "at": "q = (0, 1/9, 1/7)", "equivalent_wavevectors": 4, "frequency_cm-1": 47, "speed_km_per_s": 4.6, "lifetime_ps": 8.1, "percent_of_heat": 2.1}, {"branch": 2, "at": "q = (1/7, 1/9, 0)", "equivalent_wavevectors": 4, "frequency_cm-1": 28, "speed_km_per_s": 2.7, "lifetime_ps": 21, "percent_of_heat": 2.0}, {"branch": 2, "at": "q = (0, 1/9, 0)", "equivalent_wavevectors": 2, "frequency_cm-1": 21, "speed_km_per_s": 3.3, "lifetime_ps": 28, "percent_of_heat": 2.0}, {"branch": 3, "at": "q = (1/7, 1/9, 0)", "equivalent_wavevectors": 4, "frequency_cm-1": 47, "speed_km_per_s": 4.3, "lifetime_ps": 7.9, "percent_of_heat": 1.9}, {"branch": 1, "at": "q = (1/7, 1/9, −1/7)", "equivalent_wavevectors": 4, "frequency_cm-1": 25, "speed_km_per_s": 2.6, "lifetime_ps": 20, "percent_of_heat": 1.8}], "heat_capacity_weighted_anharmonic_linewidth_percent_of_frequency": 3.4, "cubic_forces_at_classical_thermal_displacements_percent_of_harmonic": 18, "four_phonon_percent_of_heat_carrying_phonons_scattering": 14, "tunnelling_percent_of_conductivity": 15}, "structure": {"cell": {"a": 6.404, "b": 5.753, "c": 7.11, "beta": 113.95}, "sites": [["Rb", "2e", 0.083, 0.25, 0.216], ["Lu", "2e", 0.3927, 0.25, 0.8224], ["Be", "2e", 0.7683, 0.25, 0.5358], ["F", "2e", 0.573, 0.25, 0.6083], ["F", "2e", 0.9999, 0.25, 0.7288], ["F", "4f", 0.2428, 0.5329, 0.5974], ["F", "4f", 0.3237, 0.5012, 0.0291]], "relaxed_in": "r²SCAN", "starting_structure": "a calculated one from the Materials Project"}, "ground_state": {"method": "r²SCAN", "program": "dft", "energy_above_hull_meV_per_atom": 0, "magnetic_order": "none"}, "notes_on_the_results": {"notes": ["The direction of the lowest principal value lies 32° from the normal to a and b.", "The conductivity would be 16% higher without four-phonon scattering, and unchanged in the relaxation-time approximation.", "Our own correction for the longest sound waves, which phono3py's mesh samples poorly, gives 13% of the conductivity.", "The grains' walls are taken to scatter every phonon. The conductivity in grains includes 0.34 W/(m K) of tunnelling, which was calculated again with the walls' scattering added to the modes' widths. The values by axis within one grain include tunnelling.", "Tunnelling isn't calculated again for the mean values without four-phonon scattering and with one isotope of each element, but is held at 0.34 W/(m K).", "By the fitted force constants, the lowest optical mode at Γ is 77 cm⁻¹, with 92% of its kinetic energy on Rb; and the lowest mode of the waves that double the cell, at q = (1/2, 0, 1/2), is 44 cm⁻¹, with 45% of its kinetic energy on Lu, 32% on Rb and 22% on F. A mode can be low because its atoms are heavy, so these shares needn't show which atom is held most loosely.", "A separate calculation of its harmonic spectrum, by frozen waves, found no imaginary mode at its own wavevectors."]}, "run_times": {"this_property": ["Drawing of randomly displaced supercells: 2 s on 4 vCPUs (Intel Xeon).", "r²SCAN single point, 72 runs: from 8 s (54 atoms, 2×2×2 k-mesh) to 67 s (90 atoms, 2×2×2 k-mesh) on 16 vCPUs, summing to 22 min.", "r²SCAN single point, 10 runs: from 34 s (54 atoms, 6 k-points) to 52 s (90 atoms, 2 k-points) on 4 vCPUs (Intel Xeon), summing to 6.8 min.", "r²SCAN DFPT permittivity and Born charges with their ground state (18 atoms, 36 k-points, further k-points of its own for the field's response): 21 s on 16 vCPUs (Intel Xeon).", "phono3py and FourPhonon, phonon Boltzmann transport with three-phonon scattering and randomly sampled four-phonon processes, after a fit of force constants to given forces (18 atoms, 441 three-phonon q-points): 5.6 min on 16 vCPUs (AMD EPYC).", "Together these used 7.9 vCPU-hours."]}}